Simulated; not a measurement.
{"formula": "NaYbS2", "space_group": "R-3m", "property": "relaxed structure and ground state", "method": {"name": "r²SCAN+D3", "program": "dft", "in_general": "The crystal is relaxed with density functional theory in a plane-wave PAW code, using r²SCAN+D3, with spin. That is r²SCAN, a meta-GGA functional, with the D3(BJ) correction for dispersion forces. DFT starts from a learned potential's guess (PET-MAD or PET-OMat) where that lies near the starting structure, and from the starting structure too where the guess goes far. A few collinear magnetic orders are tried wherever a moment survives, and the relaxation keeps the starting symmetry unless such an order lowers it. All this is at 0 K, for perfectly ordered crystals, without zero-point energy, spin–orbit coupling or a Hubbard U. D3 adds an attraction between pairs of atoms, whose strength goes by their elements and their numbers of neighbours. It is used with Becke–Johnson damping and without its three-body term. D4 has one, but its pair terms differ too, since they depend on charges and have other fitted numbers. In the binding between layers, chains or molecules, that difference outweighed the triples in about half of 38 crystals that we compared. For some elements the pairs' strength can change abruptly with the number of neighbours, which put steps of up to 75 meV per atom in the energies of their measured crystals as we scaled the cells. Such steps turned up with Cr, Mn, Fe, Co, Ni, Ge, Mo, Tc, Ru, Pd, In, Sn, W, Re, Tl and Pb, though seldom with some of them.", "caveats": ["r²SCAN binds trivalent Yb too weakly, by about 0.6 eV for each Yb atom beyond its usual error, and divalent YbCl₂ by 0.4, in our tests against measurement. It also puts Yb's filled 4f levels too high, which narrows the gap of a compound of divalent Yb or closes it.", "The ground state's runs didn't search the filling of the open d or f shell, so a state of lower energy, perhaps with a gap, may have been missed."]}, "notes": ["r²SCAN binds trivalent Yb too weakly, by about 0.6 eV for each Yb atom beyond its usual error, and divalent YbCl₂ by 0.4, in our tests against measurement. It also puts Yb's filled 4f levels too high, which narrows the gap of a compound of divalent Yb or closes it."], "structure": {"cell": {"a": 3.926, "c": 19.299}, "sites": [["Na", "3a", 0, 0, 0], ["Yb", "3b", 0, 0, 0.5], ["S", "6c", 0, 0, 0.2424]], "relaxed_in": "r²SCAN+D3", "starting_structure": "a measured one from the Crystallography Open Database", "before_relaxation": {"space_group": "R-3m", "cell": {"a": 3.901, "c": 19.736}, "sites": [["Na", "3a", 0, 0, 0], ["Yb", "3b", 0, 0, 0.5], ["S", "6c", 0, 0, 0.2428]]}}, "values": {"volume_Å3_per_atom": 21.46, "density_g_per_cm3": 5.03, "formation_energy_eV_per_atom": -1.946, "band_gap_eV": 0.0, "magnetic_order": "antiferromagnetic", "net_spin_moment_μB_per_formula_unit": 0.0, "largest_atomic_spin_moment_μB": 0.77}, "measured": ["Measured at 293 K: a = 3.901 Å and c = 19.736 Å (Schleid and Lissner, European Journal of Solid State and Inorganic Chemistry 30, 829, 1993; COD 4030532). The relaxed volume is 1.0% smaller. In the measured cell, the relaxed fractional coordinates put every atom within 0.01 Å of its measured place."], "notes_on_the_results": {"notes": ["Relaxed NaYbS₂: space group R-3m, 4 atoms in the primitive cell, 21.46 Å³ per atom, 5.03 g/cm³", "Neighbours: Na has 6 S at 2.87 Å [NaS₆ octahedron, angles 86 to 94°]. Yb has 6 S at 2.70 Å [YbS₆ octahedron, angles 87 to 93°]. S has 3 Yb at 2.70 Å and 3 Na at 2.87 Å. The shortest Na–Na distance is 3.93 Å, Yb–Yb 3.93 Å and Na–Yb 3.93 Å.", "Formation energy: −1.946 eV per atom, from bcc Na (space group Im-3m), fcc Yb (space group Fm-3m) and orthorhombic S₈ (space group Fddd).", "Magnetism: antiferromagnetic, with no net moment. Spins are opposed in 2/3 of the Yb–Yb pairs at 3.93 Å. The spins form alternating (101) layers, 3.3 Å apart. The moments within atomic spheres, whose radii are about 0.4 of each atom's shortest bond and so grow with it, are Yb ±0.77 μB.", "This is the lowest state found from 11 collinear starts. On the structure relaxed from parallel spins, rougher runs with fewer k-points give the states these energies in meV per Yb, by the share of Yb–Yb pairs that are opposed: 2/3 at 3.92 Å, 1/3 at 6.79 Å and 1/3 at 6.84 Å, −8.9; 2/3 at 3.92 Å, 1/3 at 6.79 Å and 2/3 at 6.84 Å, −8.7; this order (2/3 at 3.92 Å, 2/3 at 6.79 Å and 1/3 at 6.84 Å), −8.6; 2/3 at 3.92 Å, 2/3 at 6.79 Å and 2/3 at 6.84 Å, −8.2; parallel, 0. With each relaxed and with the full k-points, this state lies 9.0 meV per Yb below parallel spins. The list leaves out further states, from −1.3 up.", "Band gap (r²SCAN+D3): none, so it is a metal. The density of states at the Fermi level, averaged over about 0.1 eV, is 0.47 per eV per atom."]}, "run_times": {"this_calculation": ["r²SCAN+D3 single point, 13 runs: from 6 s (4 atoms, 392 k-points, light settings) to 2.8 min (8 atoms, 196 k-points, spin-polarised, light settings) on 4 vCPUs, summing to 12 min.", "r²SCAN+D3 single point, 4 runs (spin-polarised): from 14 s (16 atoms, 128 k-points, light settings) to 98 s (16 atoms, 784 k-points) on 16 vCPUs (AMD EPYC), summing to 3.1 min.", "r²SCAN+D3 relaxation, 5 runs (spin-polarised): from 39 s (4 atoms, 3,136 k-points, 4 steps) to 4.5 min (16 atoms, 784 k-points, 4 steps) on 16 vCPUs, summing to 9.7 min.", "r²SCAN+D3 single point with band energies (8 atoms, 1,568 k-points, bands at 366 k-points, spin-polarised): 4.0 min on 16 vCPUs (Intel Xeon).", "s-dftd3, D3 dispersion energies at several volumes (4 atoms): 1 s on 4 vCPUs (Intel Xeon).", "Together these used 5.3 vCPU-hours."]}}